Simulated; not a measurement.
{"formula": "GaSe", "space_group": "P-6m2", "property": "Seebeck coefficient against doping and temperature", "of": {"carriers": "holes"}, "method": {"name": "Boltzmann equation at a constant relaxation time, on r²SCAN's bands with spin–orbit coupling and without rVV10", "program": "The DFT code and BoltzTraP2 26.3.1", "known_error": "In our only tests with gaps over 1 eV in r²SCAN, on three oxides and TiCoSb, whose gaps reach 2.2 eV, it fell short of all 14 measured coefficients, typically by a third. Our checks add no k-points between the lines that a note describes, so a value can occasionally be off by several times what they show, above all where many bands cross near an edge, as in a supercell."}, "notes": ["Each mass is that of one parabolic band with as many holes and the same conductivity or Seebeck coefficient.", "The values without an axis are for grains of all orientations side by side.", "While one sign of carrier conducts, the coefficient depends on how the relaxation time changes with energy, and not on its length. The second set of values has scattering in proportion to the density of states, which in doped crystals missed measurements by more, nearly always falling short, and sometimes had the wrong sign.", "The highest power factor is sought among the dopings of 10¹⁷ to 10²¹ per cm³ that give the coefficient the carriers' own sign, and leave the Fermi level within 0.5 eV of the gap.", "Doping only moves the Fermi level in the static crystal's bands, which is crude at 10²¹ per cm³. Phonon drag and polarons are left out, and whether the crystal can be so doped or so heated isn't calculated.", "The remaining notes are on the crystal's structure and ground state.", "The gap in r²SCAN+rVV10 is typically 20 to 30% too narrow, by our tests."], "values": {"net_doping_per_cm3": [1e+18, 1e+19, 1e+20, 1e+21], "seebeck_coefficient_microvolt_per_K": {"300 K": [432, 239, 84, 27], "600 K": [524, 328, 149, 42], "900 K": [579, 382, 194, 58]}, "seebeck_coefficient_with_scattering_by_density_of_states_microvolt_per_K": {"300 K": [382, 192, 51, 19], "600 K": [472, 276, 104, 20], "900 K": [525, 328, 145, 25]}, "seebeck_coefficient_by_axis_microvolt_per_K": {"a": {"300 K": [444, 252, 98, 27], "600 K": [546, 349, 169, 54], "900 K": [605, 408, 220, 79]}, "c": {"300 K": [429, 236, 81, 27], "600 K": [519, 323, 143, 37], "900 K": [572, 374, 186, 48]}}, "conductivity_over_relaxation_time_1e18_per_ohm_m_s": {"300 K": [0.076, 0.74, 6.4, 44], "600 K": [0.067, 0.66, 6.1, 43], "900 K": [0.06, 0.6, 5.7, 42]}, "conductivity_over_relaxation_time_by_axis_1e18_per_ohm_m_s": {"a": {"300 K": [0.019, 0.19, 1.9, 21], "600 K": [0.02, 0.2, 2.0, 21], "900 K": [0.02, 0.2, 2.0, 21]}, "c": {"300 K": [0.19, 1.8, 15, 91], "600 K": [0.16, 1.6, 14, 89], "900 K": [0.14, 1.4, 13, 84]}}, "undoped_seebeck_coefficient_microvolt_per_K": {"600 K": -125, "900 K": -94}, "undoped_seebeck_coefficient_with_scattering_by_density_of_states_microvolt_per_K": {"600 K": -233, "900 K": 106}, "undoped_seebeck_coefficient_by_axis_microvolt_per_K": {"a": {"600 K": -954, "900 K": -664}, "c": {"600 K": 676, "900 K": 496}}, "undoped_conductivity_over_relaxation_time_1e18_per_ohm_m_s": {"600 K": 5e-06, "900 K": 0.0011}, "undoped_conductivity_over_relaxation_time_by_axis_1e18_per_ohm_m_s": {"a": {"600 K": 3.7e-06, "900 K": 0.00085}, "c": {"600 K": 7.7e-06, "900 K": 0.0016}}, "undoped_carriers_of_each_sign_per_cm3": {"600 K": 36000000000000.0, "900 K": 8800000000000000.0}, "fermi_level_below_the_valence_band_top_eV": {"300 K": [-0.07, 0.0, 0.11, 0.46], "600 K": [-0.19, -0.07, 0.09, 0.46], "900 K": [-0.34, -0.15, 0.05, 0.45]}, "conductivity_mass_in_electron_masses": {"300 K": [0.37, 0.38, 0.44, 0.64], "600 K": [0.42, 0.43, 0.46, 0.65], "900 K": [0.47, 0.47, 0.5, 0.67]}, "seebeck_mass_in_electron_masses": {"300 K": [0.62, 0.62, 0.64, 0.91], "600 K": [0.63, 0.64, 0.65, 0.71], "900 K": [0.65, 0.65, 0.66, 0.66]}, "highest_power_factor_over_relaxation_time_1e10_W_per_m_K2_s": {"300 K": 5.2, "600 K": 13, "900 K": 23}, "doping_at_that_power_factor_per_cm3": {"300 K": 4e+19, "600 K": 1e+20, "900 K": 2e+20}, "seebeck_coefficient_at_that_power_factor_microvolt_per_K": {"300 K": 144, "600 K": 144, "900 K": 150}, "gap_of_these_bands_eV": 1.44}, "structure": {"cell": {"a": 3.755, "c": 16.06}, "sites": [["Ga", "2g", 0, 0, 0.0757], ["Ga", "2h", "1/3", "2/3", 0.4243], ["Se", "2g", 0, 0, 0.3523], ["Se", "2i", "2/3", "1/3", 0.1478]], "relaxed_in": "r²SCAN+rVV10", "starting_structure": "a measured one from the Crystallography Open Database"}, "ground_state": {"method": "r²SCAN+rVV10", "program": "dft", "energy_above_hull_meV_per_atom": 0, "magnetic_order": "none"}, "notes_on_the_results": {"notes": ["The bands have a gap of 1.44 eV, against a gap of 1.46 eV without spin–orbit coupling.", "The sums count the calculated bands' states within 1.2 eV of the band edges, with BoltzTraP2's limit on the Fermi function's argument (fd._FD_XMAX) set to 60. For the second set, our script finds the mean squared velocity at each energy in bins of 0.005 meV, on up to eight randomly shifted k-meshes.", "BoltzTraP2 interpolated the bands from 235 k-points that symmetry leaves distinct, and misses further points near the edges by about 2 meV. The crystal's lattice planes lie up to 16.1 Å apart, so each k-point near a band edge was put on a line of 12 across the zone, at right angles to those planes. As a check, the sums were repeated with lines of half as many, and with a Fourier series that is smoother from one line to the next, each time with other random shifts. That changes the given tables of Seebeck coefficients and conductivities by 5% or less, with a coefficient's size taken as at least 86 μV/K and at most 500.", "The undoped values hang on the gap, and the coefficient above all on the assumption that electrons and holes have the same relaxation time. At 900 K the two sets disagree even in its sign, so the bands alone don't settle it. At 600 and 900 K they hold only for a perfect crystal, since a real one's defects can outnumber so few carriers. At 300 K so few carriers cross the gap that they aren't given."]}, "run_times": {"this_property": ["r²SCAN single point, 2 runs (8 atoms): 8 s (72 k-points) and 13 s (300 k-points) on 4 vCPUs (AMD EPYC).", "r²SCAN single point with band energies, 2 runs (8 atoms, 72 k-points): 10 s (bands at 3 k-points) and 17 s (bands at 56 k-points) on 4 vCPUs (AMD EPYC).", "r²SCAN+SOC single point with band energies, 3 runs (8 atoms, 72 k-points): from 17 s (bands at 28 k-points) to 29 s (bands at 78 k-points) on 16 vCPUs, summing to 63 s.", "r²SCAN+SOC single point with band energies (8 atoms, 72 k-points, bands at 138 k-points): 4.2 min on 4 vCPUs (Intel Xeon).", "BoltzTraP2, band interpolation and Boltzmann transport, 3 runs (8 atoms, 14 bands): from 25 s (235 irreducible k-points) to 34 s (181 irreducible k-points) on 4 vCPUs (AMD EPYC), summing to 87 s.", "Together these used 42 vCPU-minutes."]}}